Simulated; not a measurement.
{"material": "amorphous Hf₅₄Si₃₆Al₁₀ oxide", "nominal_atomic_percent": {"Al": 3.39, "Hf": 18.31, "O": 66.1, "Si": 12.2}, "how_its_cells_were_made": "The learned potential PET-MAD-S 1.6 cooled 6 melts of about 100 atoms (starting temperature 4100 to 4500 K) at 91 to 99 K/ps, with its pressure corrected to DFT's, to 45% of their starting temperature, and then to 300 K in a few ps. VASP, in r²SCAN+rVV10 without spin, then relaxed each glass's atoms and volume at 0 K. Springs kept the hot anions from pairing. So fast a quench leaves more disorder than a real glass has, and the composition may really crystallise or unmix.", "cell": "Number 6 of 6. One cell's values scatter about the glass's.", "atoms_in_the_cell": {"Al": 2, "Hf": 19, "O": 65, "Si": 12}, "structure": {"method": "A learned potential's quench, last relaxed in r²SCAN+rVV10 by our DFT code.", "cubic_cell_side_angstrom": 10.826, "positions_angstrom": {"Al": [[7.64, 0.68, 6.25], [4.5, 1.64, 6.65]], "Hf": [[10.42, 0.16, 8.79], [10.13, 9.46, 1.62], [8.63, 1.45, 0.78], [2.26, 10.44, 5.9], [0.69, 7.04, 4.36], [9.35, 5.27, 6.28], [0.77, 1.93, 2.09], [4.72, 8.59, 8.26], [2.07, 6.0, 7.89], [5.95, 3.62, 2.19], [4.43, 6.14, 10.82], [0.82, 3.57, 10.05], [5.25, 8.61, 4.99], [10.74, 8.25, 7.12], [7.67, 8.39, 7.91], [1.84, 8.77, 10.31], [4.24, 0.65, 3.28], [9.09, 4.48, 3.2], [2.72, 8.78, 2.43]], "O": [[8.85, 6.93, 7.35], [4.24, 3.35, 6.65], [9.8, 10.74, 10.66], [6.17, 7.35, 1.07], [3.24, 9.62, 4.2], [8.99, 1.2, 7.32], [6.05, 9.96, 0.11], [10.8, 2.99, 3.59], [6.18, 5.01, 0.14], [2.48, 1.34, 2.7], [7.37, 0.51, 1.98], [7.38, 1.24, 10.04], [10.78, 7.84, 0.31], [3.81, 6.91, 8.97], [1.53, 4.24, 8.31], [4.37, 5.32, 1.92], [1.04, 1.12, 5.18], [7.97, 3.09, 1.93], [6.0, 7.86, 6.86], [3.9, 9.18, 6.6], [10.13, 5.85, 2.06], [1.96, 3.37, 1.02], [6.32, 10.04, 8.44], [4.73, 1.01, 9.55], [0.59, 10.19, 7.18], [10.5, 3.19, 6.18], [1.21, 7.78, 8.64], [1.4, 9.79, 1.14], [5.51, 2.23, 3.39], [8.32, 8.78, 0.91], [6.66, 7.84, 9.58], [4.29, 4.73, 4.3], [2.3, 6.44, 3.3], [6.03, 10.27, 4.03], [0.44, 6.25, 6.67], [4.54, 7.39, 3.6], [6.14, 1.21, 6.79], [2.05, 3.65, 5.12], [10.35, 2.65, 0.55], [4.7, 2.67, 0.94], [3.12, 0.78, 7.59], [3.53, 9.7, 9.49], [10.12, 0.59, 2.2], [7.32, 5.42, 2.44], [8.83, 4.0, 7.78], [4.04, 10.05, 1.86], [7.07, 7.79, 4.54], [10.64, 2.25, 8.75], [9.72, 7.93, 5.18], [3.16, 5.76, 6.3], [2.63, 2.05, 9.96], [3.47, 4.53, 10.25], [8.02, 1.13, 4.6], [9.41, 9.26, 8.43], [7.98, 9.67, 6.13], [0.16, 5.38, 10.36], [8.61, 9.65, 3.51], [8.12, 4.58, 4.89], [3.77, 0.94, 5.23], [8.55, 6.23, 0.1], [3.06, 7.6, 0.68], [10.43, 5.37, 4.51], [1.42, 8.41, 5.68], [0.51, 8.49, 3.02], [1.49, 10.77, 9.53]], "Si": [[3.45, 4.29, 5.65], [0.76, 2.68, 5.05], [10.14, 6.34, 0.51], [7.19, 6.0, 0.94], [3.37, 3.09, 0.2], [8.35, 8.68, 4.81], [3.85, 5.95, 3.32], [3.11, 0.56, 9.22], [7.48, 0.1, 3.51], [9.66, 2.67, 7.51], [6.89, 8.61, 0.25], [6.14, 0.25, 9.72]]}}, "density": {"method": "The volume that VASP's r²SCAN+rVV10 gave after the learned potential's quench.", "known_error": "It was 4% from the measured density (root mean square) in 45 oxide glasses and dense films.", "g_per_cm3": 6.31}, "thermal_conductivity": {"method": "Calculated by the harmonic theory of Allen and Feldman, in r²SCAN+rVV10 without spin, by our plane-wave PAW DFT code. That relaxed the cell's atoms again at its volume, to 0.003 eV/Å, and found its force constants by perturbation theory, at 500 eV and Γ. They were interpolated to 4×4×4 wavevectors, with the long-ranged forces of the Born charges. A mode's diffusivity sums its couplings to the others by the heat flux, and we gave that sum's delta function a Gaussian's standard deviation of 1.3 meV, which is four spacings of the lower half of the modes. The modes have Bose–Einstein statistics, and the structure is frozen at every temperature. Anharmonicity, the long free paths of sound waves, any electrons' heat and a film's interfaces are left out.", "known_error": "It usually reads low, and it failed its check on films. For about 55 bulk oxide glasses at room temperature, it gave a median 0.8 of the measured value, and 0.65 to 1.1 for eight in ten. About a quarter of those were measured as diffusivities, which we multiplied by our own heat capacities. For 19 oxide and nitride films the median was 0.8 too, but that range was 0.5 to 1.6, and it predicted the changes between one laboratory's films no better than assuming none. In–Zn and In–Ga–Zn oxides read 0.45 to 0.75, and no oxide of Hf or Zr could be checked. Other temperatures are nearly unchecked, and the cold values can be much lower still, as Si₃N₄'s was at 100 K.", "at_300_k_w_per_m_k": 0.674, "along_x_y_and_z_at_300_k_w_per_m_k": [0.685, 0.671, 0.665], "by_temperature_w_per_m_k": {"100 K": 0.332, "150 K": 0.456, "200 K": 0.55, "250 K": 0.62, "300 K": 0.674, "400 K": 0.746, "500 K": 0.789, "600 K": 0.816}}, "dielectric_response": {"method": "Perturbation theory in r²SCAN+rVV10 by our DFT code, on a shifted 2×2×2 mesh, with the ions' part from the harmonic modes at Γ. One soft mode can dominate that part in a cell.", "known_error": "These weren't themselves checked against measurements. In 356 oxide cells both constants were a median 2% above those of a method in VASP, whose static constant erred by about 25% against measured oxides. That one was 1.6 to 1.8 times too high for five of nine films with much La or Zr, and only 0.4 to 0.6 of the four highest measured constants, those of Nb₂O₅, SrTa₂O₆, LaLuO₃ and a bismuth borate.", "electronic_dielectric_constant": 3.39, "static_dielectric_constant": 10.9, "mean_born_charges_e": {"Al": 2.83, "Hf": 4.73, "O": -2.1, "Si": 3.44}}, "run_times": ["r²SCAN+rVV10 relaxation, perturbation theory with a field and Allen–Feldman sums in our DFT code (98 atoms): 576 s on 16 vCPUs (AMD EPYC)."]}